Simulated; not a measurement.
{"material": "P4₂/mnm IrO₂(110) on I4/m Ti₄O₅(001)", "family": "joints between two conductors", "design": {"substrate": "Ti4O5", "film": "IrO2", "fit": 1}, "method": "One abrupt interface between two stoichiometric slabs in vacuum, at 0 K, with the film strained to the substrate. Indices are on the axes of each space group's standard setting. Each crystal was relaxed beforehand in r²SCAN+rVV10 in VASP. The learned potential PET-MAD ranked its faces and endings, and with D3 chose the arrangement, and but for magnetic metals and some other magnets set the film's thinning and inner displacements and each slab's far face, which DFT holds as they are. r²SCAN+rVV10 in our DFT code (PAW, 480 eV, dipole correction) relaxed up to 6 Å on each side of the interface, and the same atoms of each slab alone, for up to three pairs of endings. The values are those of the pair with the highest work of separation less the cost of its two cuts, which is the potential's less what the bare slabs gain in DFT.", "check_against_measurements": {"summary": "The works were compared with published values for 30 pairs. The 6 pairs of solid elements, whose values rest on estimated surface energies, were 0.27 J/m² off (root mean square), but the 24 of a metal on a carbide, nitride or boride, mostly measured as liquid drops and then raised by 28% (the median by which the solid metals' calculated surface energies exceed their liquids' measured surface tensions), were 1.3 J/m² too high on average, and their differences hardly beat predicting none (1.15 against 1.26 J/m²). The work functions of 41 faces, nearly all of elements, were 0.31 eV off, and 0.11 eV too low on average. Works between other compounds, and the distance, are unchecked. About a fifth of the library was added after this comparison: most of its magnets, ordered alloys and semimetals, every crystal of over 24 atoms, and those with Pr, Nd or a noble gas.", "properties": {"work of separation": {"bar": "missed, with an error in a change of 1.18 J/m², against a bar of 0.45 and 1.44 for predicting no change", "least_change_taken_as_resolved": "1.45 J/m²"}, "contact potential": {"bar": "missed, with an error in a change of 0.41 eV, against a bar of 0.30 and 0.82 for predicting no change", "least_change_taken_as_resolved": "0.45 eV"}}}, "warnings": ["Nothing tests how far the two crystals would react in time, or whether this interface could be grown. Other faces, endings or oxygen contents can give very different values."], "caution": "Some of these results are doubtful; see the notes after them.", "substrate": {"formula": "Ti4O5", "space_group": "I4/m", "lattice_lengths_A": [6.59, 6.59, 4.143], "face": "(001)", "cells_in_the_ending": 1, "outer_planes_before_relaxing": "Ti₄O₅, Ti₄O₅ at 2.1 Å", "on_the_relaxed_bare_face": "each element's outermost atom lies at a depth of 0.0 Å for O and 0.3 Å for Ti", "bare_work_function_eV": 2.1}, "film": {"formula": "IrO2", "space_group": "P4_2/mnm", "lattice_lengths_A": [4.47, 4.47, 3.159], "face": "(110)", "cells_in_the_ending": 1, "outer_planes_before_relaxing": "O, Ir₂O₂ at 1.2 Å, O at 2.4 Å", "on_the_relaxed_bare_face": "each element's outermost atom lies at a depth of 0.0 Å for O and 1.1 Å for Ir", "note": "The lattice lengths are the unstrained crystal's, and the bare levels the strained film's.", "bare_work_function_eV": 6.19}, "fit": "2 cells of IrO₂(110) on 1 of Ti₄O₅(001), with [1-10] along [100], in 43.4 Å² and 102 atoms; the film is strained by +4.3% and +4.2% in the plane and −1.7% along its normal", "values": {"work_of_separation_J_per_m2": 4.49, "shortest_distance_across_A": 1.86, "contact_potential_eV": 4.09}, "standard_errors": {}, "definitions": {"work_of_separation_J_per_m2": "The energy to part the interface into two relaxed slabs, with the film still strained.", "shortest_distance_across_A": "The shortest distance between an atom of the substrate and one of the film.", "contact_potential_eV": "The film's work function less the substrate's, on the bare faces that join."}, "search": ["the learned potential PET-MAD, with D3's dispersion, relaxed 32 placings, and has a work of separation of 4.24 J/m² for this one", "Ti₄O₅ ends, before relaxing and in one cell of its face, in Ti₄O₅, Ti₄O₅ at 2.1 Å", "IrO₂ ends, before relaxing and in one cell of its face, in O, Ir₂O₂ at 1.2 Å, O at 2.4 Å"], "other_endings": [], "bonding": "shortest distance across 1.86 Å (O–Ti, the film's atom first); contacts within 1.17 times their covalent radii and 0.7 Å of both atoms' shortest: O–Ti 13.8 per nm² at 1.86–2.12 Å, Ir–O 2.3 per nm² at 2.14 Å, Ir–Ti 6.9 per nm² at 2.44–2.56 Å", "structure": {"cell_A": [[6.59, 0.0, 0.0], [0.0, 6.59, 0.0], [0.0, 0.0, 38.4]], "symbols": "Ti Ti Ti Ti O O O O O Ti Ti Ti Ti O O O O O Ti Ti Ti Ti O O O O O Ti Ti Ti Ti O O O O O Ti Ti Ti Ti O O O O O Ti Ti Ti Ti O O O O O O Ir Ir O O O O Ir Ir O O O O Ir Ir O O O O Ir Ir O O O O Ir Ir O O O O Ir Ir O O O O Ir Ir O O O O Ir Ir O O O", "substrate_atoms": 54, "positions_from_the_learned_potential_A": [[5.19, 4.01, 7.57], [1.37, 2.57, 7.57], [4.1, 1.27, 7.59], [2.46, 5.3, 7.6], [3.28, 3.29, 7.33], [0.59, 4.48, 7.33], [5.97, 2.1, 7.34], [4.5, 5.88, 7.33], [2.06, 0.71, 7.33], [1.89, 0.56, 9.41], [4.68, 6.03, 9.41], [0.77, 4.71, 9.41], [5.8, 1.86, 9.42], [6.58, 6.58, 9.5], [3.8, 1.36, 9.58], [2.76, 5.23, 9.58], [1.23, 2.61, 9.5], [5.34, 3.98, 9.5], [5.17, 3.95, 11.59], [1.41, 2.63, 11.59], [4.03, 1.43, 11.58], [2.55, 5.15, 11.59], [3.29, 3.29, 11.61], [0.58, 4.58, 11.54], [6.0, 2.01, 11.54], [4.53, 5.95, 11.55], [2.05, 0.64, 11.55], [1.85, 0.56, 13.63], [4.69, 5.96, 13.7], [0.79, 4.75, 13.62], [5.79, 1.92, 13.6], [6.55, 0.02, 13.62], [3.81, 1.3, 13.59], [2.77, 5.24, 13.6], [1.23, 2.62, 13.62], [5.36, 3.98, 13.6], [5.19, 4.0, 15.62], [1.36, 2.57, 15.69], [4.12, 1.5, 15.6], [2.47, 5.35, 15.63], [3.25, 3.37, 15.71], [0.63, 4.51, 15.69], [6.03, 2.1, 15.6], [4.49, 5.98, 15.82], [2.08, 0.74, 15.67], [1.5, 0.77, 18.52], [4.34, 5.99, 17.97], [0.75, 4.35, 18.33], [4.88, 2.67, 18.79], [6.45, 6.32, 18.44], [4.37, 1.32, 17.57], [2.35, 5.52, 17.62], [1.16, 2.5, 17.66], [5.37, 4.19, 17.66], [0.25, 3.47, 31.07], [3.55, 3.47, 29.89], [0.26, 1.82, 29.98], [2.31, 1.82, 30.02], [4.79, 1.82, 30.01], [0.26, 3.47, 28.76], [3.55, 3.47, 27.98], [0.26, 3.47, 26.83], [3.56, 1.82, 26.82], [5.6, 1.82, 26.83], [1.51, 1.82, 26.83], [3.56, 3.47, 25.65], [0.27, 3.46, 24.87], [3.56, 3.48, 23.71], [0.27, 1.82, 23.69], [2.31, 1.82, 23.68], [4.81, 1.82, 23.68], [0.3, 3.45, 22.53], [3.5, 3.48, 21.76], [0.1, 3.46, 20.48], [3.39, 1.83, 20.62], [5.46, 1.78, 20.5], [1.37, 1.78, 20.31], [3.28, 3.47, 19.33], [0.25, 0.18, 31.07], [3.55, 0.18, 29.89], [0.26, 5.12, 29.98], [2.31, 5.12, 30.02], [4.79, 5.12, 30.01], [0.26, 0.17, 28.76], [3.55, 0.17, 27.98], [0.26, 0.17, 26.83], [3.56, 5.11, 26.82], [5.6, 5.11, 26.83], [1.51, 5.11, 26.83], [3.56, 0.17, 25.65], [0.27, 0.17, 24.87], [3.55, 0.17, 23.71], [0.26, 5.11, 23.69], [2.3, 5.12, 23.69], [4.81, 5.12, 23.7], [0.28, 0.18, 22.49], [3.45, 0.16, 21.77], [0.12, 0.1, 20.53], [3.45, 5.11, 20.56], [5.49, 5.09, 20.77], [1.37, 5.05, 20.26], [3.24, 0.2, 19.41]], "relaxed_positions_A": [[5.19, 4.01, 7.57], [1.37, 2.57, 7.57], [4.1, 1.27, 7.59], [2.46, 5.3, 7.6], [3.28, 3.29, 7.33], [0.59, 4.48, 7.33], [5.97, 2.1, 7.34], [4.5, 5.88, 7.33], [2.06, 0.71, 7.33], [1.89, 0.56, 9.41], [4.68, 6.03, 9.41], [0.77, 4.71, 9.41], [5.8, 1.86, 9.42], [6.58, 6.58, 9.5], [3.8, 1.36, 9.58], [2.76, 5.23, 9.58], [1.23, 2.61, 9.5], [5.34, 3.98, 9.5], [5.17, 3.95, 11.59], [1.41, 2.63, 11.59], [4.03, 1.43, 11.58], [2.55, 5.15, 11.59], [3.29, 3.29, 11.61], [0.58, 4.58, 11.54], [6.0, 2.01, 11.54], [4.53, 5.95, 11.55], [2.05, 0.64, 11.55], [1.84, 0.71, 13.63], [4.69, 5.89, 13.72], [0.69, 4.72, 13.63], [5.89, 1.86, 13.6], [6.58, -0.01, 13.62], [3.89, 1.27, 13.6], [2.69, 5.35, 13.64], [1.27, 2.7, 13.61], [5.31, 3.89, 13.62], [5.2, 4.05, 15.66], [1.36, 2.5, 15.67], [4.11, 1.43, 15.63], [2.62, 5.19, 15.74], [3.28, 3.27, 15.69], [0.66, 4.48, 15.69], [6.0, 2.1, 15.6], [4.63, 6.02, 15.79], [2.13, 0.62, 15.65], [1.48, 0.7, 18.57], [4.31, 5.92, 17.87], [0.74, 4.25, 18.35], [4.81, 2.62, 18.83], [6.47, 6.26, 18.45], [4.33, 1.31, 17.59], [2.34, 5.41, 17.65], [1.2, 2.4, 17.66], [5.36, 4.12, 17.69], [0.18, 3.37, 31.08], [3.48, 3.37, 29.89], [0.19, 1.72, 29.98], [2.24, 1.72, 30.02], [4.72, 1.72, 30.02], [0.19, 3.37, 28.76], [3.48, 3.36, 27.99], [0.19, 3.37, 26.83], [3.49, 1.72, 26.83], [5.53, 1.72, 26.83], [1.44, 1.72, 26.83], [3.49, 3.37, 25.65], [0.19, 3.36, 24.88], [3.48, 3.38, 23.73], [0.19, 1.73, 23.71], [2.23, 1.73, 23.71], [4.73, 1.73, 23.7], [0.22, 3.36, 22.56], [3.46, 3.38, 21.78], [0.04, 3.35, 20.5], [3.32, 1.72, 20.65], [5.38, 1.69, 20.49], [1.3, 1.67, 20.34], [3.2, 3.37, 19.35], [0.18, 0.07, 31.08], [3.48, 0.08, 29.89], [0.19, 5.02, 29.98], [2.24, 5.02, 30.02], [4.72, 5.02, 30.02], [0.19, 0.07, 28.76], [3.48, 0.07, 27.99], [0.19, 0.07, 26.83], [3.49, 5.01, 26.83], [5.53, 5.01, 26.83], [1.44, 5.01, 26.83], [3.49, 0.07, 25.65], [0.19, 0.07, 24.88], [3.48, 0.08, 23.73], [0.19, 5.0, 23.72], [2.23, 5.03, 23.71], [4.74, 5.02, 23.72], [0.19, 0.07, 22.51], [3.43, 0.07, 21.78], [0.03, -0.01, 20.56], [3.36, 5.01, 20.6], [5.41, 5.0, 20.76], [1.3, 4.95, 20.27], [3.18, 0.09, 19.42]], "largest_force_eV_per_A": 0.146}, "notes_on_the_results": {"warnings": ["The joined cell has rearranged, moving an atom of Ti in Ti₄O₅ by 1.7 Å, and another search could end elsewhere.", "The crystals have begun to react or mix, and the values include that. These atoms have lost at least half of their shortest bonds to their own crystal, and are bonded to the other: 1 Ti of Ti₄O₅ (from O to O)."]}, "run_times": ["structure search with the learned potential PET-MAD and D3 (102 atoms): 403 s on 16 vCPUs (AMD EPYC).", "r²SCAN+rVV10 relaxation of a slab in our DFT code, 4 runs (48 to 102 atoms): 204 to 1,031 s each on 16 vCPUs (Intel Xeon).", "r²SCAN+rVV10 single point of a slab in our DFT code, 3 runs (48 to 102 atoms): 51 to 193 s each on 16 vCPUs (Intel Xeon)."]}